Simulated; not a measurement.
{"formula": "Ba4PuRu3O12", "space_group": "R-3m", "property": "magnetic ground state among collinear orders", "method": {"name": "r²SCAN+U (U = 1 eV on Pu)", "program": "dft", "known_error": "Our tests don't give its error for the magnetic order of a compound of Np or Pu, and it can choose the wrong order, or give one to a crystal that really has none."}, "notes": ["The moments are spins alone, and a site's is that within a sphere whose radius is about 0.4 of its atom's shortest bond. That holds only a third to three quarters of a 4d or 5d ion's spin.", "A label such as Ru1 counts that element's sites, in the structure's order.", "The values with spin–orbit coupling rest on a further run, with no atom moved and the spins started along c. All the others leave it out. A small change in an actinide's spin doesn't show that the coupling matters little.", "The polarisation is averaged over about 0.1 eV.", "The moments on plutonium are the spins alone, without the orbital moment, which opposes the spin and is usually as large or larger. The real moments on plutonium, and their order, may be quite different, or they may vanish.", "The magnetic orders were compared without spin–orbit coupling, which is strong on Ru, and can change which is lowest."], "caution": "Some of these results are doubtful; see the notes after them.", "values": {"magnetic_order": "ferrimagnetic", "kind_of_order_is_decided_in_this_method": true, "net_moment_μB_per_formula_unit": 0.0, "site_moments_μB": {"Pu": 3.43, "Ru1": -0.2, "Ru2": -0.92, "O1": -0.09, "O2": -0.1}, "spin_polarisation_at_fermi_level_percent": 100, "whole_band_gap_of_the_insulating_spin_eV": 0.92, "with_spin_orbit": {"sizes_of_spin_moments_μB": {"Pu": 3.24, "Ru": {"from": 0.2, "to": 0.9}}, "net_spin_moment_μB_per_formula_unit": 0.16}, "without_it_on_the_same_k_points": {"sizes_of_spin_moments_μB": {"Pu": 3.43, "Ru": {"from": 0.2, "to": 0.91}}, "net_spin_moment_μB_per_formula_unit": 0.0}, "list_of_orders": [{"order": "the ground state's order (spins opposed in all of the Pu–Ru2 pairs at 4.14 Å)", "energy_meV_per_magnetic_atom": 0}, {"order": "spins opposed in 2/3 of the Pu–Ru2 pairs at 4.14 Å", "energy_meV_per_magnetic_atom": 25}, {"order": "spins opposed in 1/3 of the Pu–Ru2 pairs at 4.14 Å", "energy_meV_per_magnetic_atom": 51}]}, "structure": {"cell": {"a": 5.875, "c": 29.312}, "sites": [["Ba", "6c", 0, 0, 0.1313], ["Ba", "6c", 0, 0, 0.2824], ["Pu", "3a", 0, 0, 0], ["Ru", "3b", 0, 0, 0.5], ["Ru", "6c", 0, 0, 0.4145], ["O", "18h", 0.1556, 0.8444, 0.457], ["O", "18h", 0.1587, 0.8413, 0.6234]], "relaxed_in": "r²SCAN+U (U = 1 eV on Pu)", "starting_structure": "a guess, made by putting other elements into another crystal's structure, and relaxing or resizing it with learned potentials"}, "ground_state": {"method": "r²SCAN+U", "program": "dft", "energy_above_hull_meV_per_atom": 2}, "notes_on_the_results": {"notes": ["By their coarse meshes of k-points, the list's energies can be several meV off.", "Spins are opposed in all of the Pu–Ru2 pairs at 4.14 Å and in none of the Ru2–Ru2 pairs at 5.01 Å. The pairs that O bridges at over 140° are Pu–O–Ru at 4.14 Å (179°), all opposed.", "This is the lowest state found from ten collinear starts. The list's distances and energies, per magnetic atom, are from rougher runs with fewer k-points, on the structure relaxed from parallel spins. Some spins of a parallel start turned over by themselves, so there is no relaxed parallel state to compare with. The atoms that count as magnetic here are all of the Pu and 2/3 of the Ru.", "The electrons with a U may settle in several states, and this is the lowest that a search found in this cell.", "It is a half-metal, with its gap in the spin of the negative moments.", "The crystal comes out as a metal with its U, which suits insulators: a U favours moments, and an order of charges or orbitals that would open a gap can be missed."]}}